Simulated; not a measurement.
{"formula": "Y5Ta2O12", "space_group": "C2/m", "property": "optical response and colour of a metal", "method": {"name": "r²SCAN", "program": "dft", "known_error": "In our tests on 21 metals, its reflectance near 633 nm missed the measured one by 4 percentage points in the median, but by 19 to 28 in copper, TiN and AuAl₂, and in an earlier test by 38 in VN."}, "notes": ["The spectrum is that of independent particles, without local fields or spin–orbit coupling. The free electrons' damping isn't calculated, but taken as 0.1 eV. The transitions between bands are smeared by 0.1 eV, and their lifetimes, which would smooth peaks and dips, are left out.", "A reflectance is a flat surface's at normal incidence, and the colour is that of its mirror reflection in daylight. They and ε are means over polarisations. The film is free-standing and has that mean ε, and the sunlight is AM1.5G. The sphere is far smaller than the wavelength, and a value for a range is a mean over photon energy.", "The lowest plasmon is taken as the first energy at which ε₁ rises through zero with an ε₂ under 2, or under 5 if that zero is sharp. The strongest peak of energy loss can lie far higher."], "caution": "Some of these results are doubtful; see the notes after them.", "structure": {"cell": {"a": 12.371, "b": 5.854, "c": 7.373, "beta": 107.43}, "sites": [["Y", "2a", 0, 0, 0], ["Y", "4i", 0.3014, 0, 0.1366], ["Y", "4i", 0.3082, 0, 0.6746], ["Ta", "4h", 0, 0.2424, 0.5], ["O", "4i", 0.0008, 0, 0.3068], ["O", "4i", 0.499, 0, 0.6946], ["O", "8j", 0.1542, 0.2504, 0.0741], ["O", "8j", 0.1649, 0.2656, 0.5845]], "relaxed_in": "r²SCAN", "starting_structure": "a calculated one from the Alexandria database"}, "values": {"unscreened_plasma_energy_of_free_electrons_eV": 1.7, "least_unscreened_plasma_energy_over_polarisations_eV": 0.03, "polarisation_of_plasmon_and_onset": "in the direction in which the crystal conducts best", "lowest_plasmon_eV": 1.4, "interband_onset_eV": 5.25, "width_of_clear_window_above_plasmon_eV": 3.85, "reflectance_percent": {"450 nm": 12, "550 nm": 11, "633 nm": 10, "650 nm": 9}, "permittivity_at_633_nm": {"ε1": 3.7, "ε2": 0.04}, "interband_ε2": {"0.5 eV": 0.0, "0.75 eV": 0.0, "1 eV": 0.0, "1.25 eV": 0.01, "1.5 eV": 0.02, "2 eV": 0.0, "3 eV": 0.13, "5 eV": 0.74}, "colour_CIELAB": {"L*": 39, "a*": -1, "b*": -3, "C*": 4}, "sunlight_absorbed_by_an_opaque_piece_percent": 82, "daylight_through_a_10_nm_film_percent": 97, "width_of_hyperbolic_range_eV": 1.04, "absorption_of_a_small_sphere_in_water_um2_per_um3": {"400 to 700 nm": 0.52, "700 to 1350 nm": 8.1}, "mean_interband_ε2_from_800_to_2500_nm": 0.01}, "ground_state": {"method": "r²SCAN", "program": "dft", "energy_above_hull_meV_per_atom": 37, "magnetic_order": "none"}, "notes_on_the_results": {"notes": ["The free electrons' plasma energy is 1.70 eV (2.9 along b, 0.6 along c and 0.0 perpendicular to the bc plane). The plasmon is given for light polarised in the direction in which the crystal conducts best. With the transitions between bands, the lowest plasmon lies at 1.40 eV, where that polarisation's ε₁ rises through zero and ε₂, with the free electrons' part, is 0.31.", "For light polarised in the direction in which the crystal conducts best, the ε₂ of the transitions between bands first reaches 1 at 5.25 eV. It stays under 1 from the plasmon up to 5.25 eV, which is a clear window of 3.85 eV.", "At 633 nm, depending on the polarisation, the reflectance runs from 4 to 13%, a contrast of 10 points by the unrounded values.", "Between 0.5 and 5 eV, a small sphere of it in water absorbs with its most prominent peak at 1.04 eV, where its cross-section for each volume is 50 μm² per μm³ and ε is −3.5 + 0.73i for the polarisation that absorbs most. The sphere's plasmon needs ε₁ near −3.5 and a small ε₂.", "From 0.3 eV, the lowest energy that is looked at, to 1.34 eV the crystal is hyperbolic: ε₁ is negative for one polarisation and positive for another, and in both larger in size than ε₂. The loss matters least at 0.81 eV, where ε is −8.4 + 1.5i along b and 4.5 + 0.00i perpendicular to the bc plane. Its upper end is set by the negative ε₁, and just beyond it ε is −0.34 + 0.34i along b.", "Its free electrons move almost only along one direction. Such a metal often opens a gap by a Peierls distortion, which needs a larger cell or less symmetry than the relaxation allows."]}, "run_times": {"this_property": ["r²SCAN single point with independent-particle optics (19 atoms, 240 k-points, 115 empty bands): 31 min on 16 vCPUs (AMD EPYC)."]}}